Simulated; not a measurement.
{"formula": "InAl2P3", "space_group": "Cc", "property": "second-order optical susceptibility", "method": {"name": "r²SCAN perturbation theory to third order, for the electrons at low frequency with the ions held", "program": "The DFT code, with our own scripts for the figures over directions", "known_error": "In our tests on 17 crystals with gaps over 1.5 eV in r²SCAN, a main entry was typically 15% from the one measured with infrared light and at worst 3 times it, in NaNO₂, and small entries were far rougher."}, "notes": ["The response has local fields but no excitons, and keeps r²SCAN's own gap, which is about 2.0 eV on its k-mesh, though a mesh can miss the band edges.", "d is half of χ⁽²⁾, in Voigt's notation with x along a, y along b and z normal to both. Symmetry, and Kleinman's at low frequency, gives the entries that aren't listed, and all change sign in the inverted crystal.", "A powder's d is Kurtz and Perry's root mean square over orientations, which ignores phase matching. The largest d is a size, without its sign.", "The remaining notes are on the crystal's structure and ground state.", "The gap in r²SCAN is typically 20 to 30% too narrow, by our tests."], "values": {"powder_d_pm_per_V": 23.8, "largest_d_with_pump_and_harmonic_polarised_alike_pm_per_V": 32.8, "light_polarised_for_that_d": "along z", "d_pm_per_V": {"d33": 32.8, "d11": -23.2, "d12": 23.2, "d32": -16.1, "d31": -16.0, "d13": 0.46}, "refractive_indices_for_light_polarised": {"at θ = 38° from z and φ = 180° from x": 2.82, "along b": 2.836, "at θ = 52° from z and φ = 0° from x": 2.844}, "miller_ratio_pm_per_V": 0.069}, "structure": {"cell": {"a": 6.87, "b": 11.917, "c": 6.865, "beta": 109.34}, "sites": [["In", "4a", 0, 0.0863, 0], ["Al", "4a", 0.0002, 0.4172, 1], ["Al", "4a", 0.0006, 0.2535, 0.5005], ["P", "4a", 0.1067, 0.4179, 0.3673], ["P", "4a", 0.1331, 0.2609, 0.869], ["P", "4a", 0.137, 0.093, 0.3906]], "relaxed_in": "r²SCAN", "starting_structure": "a calculated one from the Alexandria database"}, "ground_state": {"method": "r²SCAN", "program": "dft", "energy_above_hull_meV_per_atom": 3, "magnetic_order": "none"}, "notes_on_the_results": {"notes": ["Miller's ratio is the powder's d over the cube of the mean linear susceptibility. The run bounds its own numerical error at 1.05 pm/V in an entry of d."]}, "run_times": {"this_property": ["r²SCAN DFPT Raman tensors and χ⁽²⁾ with their ground state (12 atoms, 4×4×4 k-mesh, 6×6×6 k-mesh for the field's response in a reduced basis): 20 min on 16 vCPUs (AMD EPYC)."]}}